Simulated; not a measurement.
{"formula": "N2SeS2O2", "space_group": "C2/c", "property": "relaxed structure and formation energy", "method": {"name": "r²SCAN+rVV10", "program": "dft", "known_error": "On crystals of molecules or chains in our tests, it missed measured formation enthalpies by 0.07 eV per atom and volumes by 3% on average. Its competing phases and elements may have used any of our builds. Put on one zero, their energies agreed within 0.13 meV per atom in nine of ten, but about one magnetic run in fifty ended in another state."}, "notes": ["The hull is built from a list of measured and predicted phases of these elements, in the same method. Most of those were relaxed by a learned potential and then loosely by DFT, which in a few left the potential's cell as it was.", "The cohesive energy is relative to free atoms, and not to free molecules.", "Our list of phases has no other structure of this formula, so none was compared."], "caution": "Some of these results are doubtful; see the notes after them.", "values": {"formation_energy_eV_per_atom": -0.11, "energy_above_hull_meV_per_atom": 361, "cohesive_energy_eV_per_atom": 3.56, "band_gap_eV": 1.65, "gap_is_direct": false, "least_direct_gap_eV": 1.69, "density_g_per_cm3": 2.77, "volume_Å3_per_atom": 17.38, "magnetic_order": "none", "dimensions_of_bonding": 0, "is_polar": false, "nearest_neighbours_Å": {"S–O": 1.47, "N–S": 1.53, "N–Se": 1.82}, "neighbours": {"N": "1 S at 1.53 Å and 1 Se at 1.82 Å (S–N–Se 124°)", "Se": "2 N at 1.82 Å (93° apart)", "S": "1 O at 1.47 Å and 1 N at 1.53 Å (O–S–N 117°)", "O": "1 S at 1.47 Å"}, "lowest_mixture_of_other_formulas": [{"formula": "SO2", "space_group": "Aea2", "share_of_atoms": 0.429, "formation_energy_eV_per_atom": -1.067, "structure_is_from": "the Materials Project"}, {"formula": "N2", "space_group": "P4_2/mnm", "share_of_atoms": 0.286, "formation_energy_eV_per_atom": -0.047, "structure_is_from": "the Materials Project"}, {"formula": "S", "share_of_atoms": 0.143}, {"formula": "Se", "share_of_atoms": 0.143}], "energy_above_that_mixture_meV_per_atom": 361}, "structure": {"cell": {"a": 16.159, "b": 4.429, "c": 6.869, "beta": 98.18}, "sites": [["N", "8f", 0.074, 0.0932, 0.1921], ["Se", "4e", 0, 0.3764, 0.25], ["S", "8f", 0.1579, 0.1686, 0.1234], ["O", "8f", 0.1778, 0.4893, 0.0999]], "relaxed_in": "r²SCAN+rVV10", "before_relaxation": {"source": "a calculated one from the Materials Project", "space_group": "C2/c", "cell": {"a": 16.8, "b": 4.724, "c": 7.857, "beta": 95.21}, "sites": [["N", "8f", 0.0731, 0.1005, 0.1987], ["Se", "4e", 0, 0.369, 0.25], ["S", "8f", 0.1552, 0.1662, 0.1352], ["O", "8f", 0.1775, 0.4654, 0.1118]]}}, "notes_on_the_results": {"notes": ["DFT reaches this structure both by itself and after a learned potential has taken the relaxation's first steps. No distortion of lower symmetry was looked for, except any that an order of spins or orbitals brings, so the crystal may be unstable against one.", "The strongest bonds, judged by their lengths, form separate N₂SeS₂O₂ groups, and the shortest contact between those is S–O at 3.03 Å.", "The formation energy is relative to N₂ molecules, trigonal Se, orthorhombic S₈ and O₂ molecules.", "No moments survive from a start with parallel spins.", "The band gap is indirect, from the zone-boundary point k = (1, 0, 0) to a point near k = (1, 0.33, 0). The least direct gap lies at the zone-boundary point k = (1, 0, 0). Here k is in the reciprocal axes of the conventional cell.", "In our tests on crystals of molecules, so narrow a gap in r²SCAN+rVV10 was typically 25 to 40% narrower than HSE06's, which may itself be too narrow."]}, "run_times": {"relaxation_and_ground_state": ["r²SCAN+rVV10 single point, 2 runs (14 atoms, 36 k-points, spin-polarised): 27 to 32 s each on 4 vCPUs.", "r²SCAN+rVV10 relaxation, 4 runs (14 atoms): from 8 s (24 k-points, 3 steps) to 26 s (36 k-points, 15 steps) on 4 vCPUs, summing to 75 s.", "r²SCAN+rVV10 relaxation (14 atoms, 196 k-points, 2 steps): 3 s on one H100 GPU.", "r²SCAN+rVV10 single point with band energies, 2 runs (14 atoms, 48 k-points): 9 s (bands at 14 k-points) and 21 s (bands at 89 k-points) on 4 vCPUs (AMD EPYC).", "Together these used 11 vCPU-minutes and 3 s of an H100."]}}